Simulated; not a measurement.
{"formula": "MoSb2O6", "space_group": "P-1", "property": "surface energy and band edges", "of": {"face": "(1 0 0)", "termination": "Sb, with O at 0.28 Å and O at 1.04 Å beneath it as cut"}, "method": {"name": "r²SCAN on a slab, with HSE06 for the band edges that are marked so", "program": "dft", "known_error": "In our tests on ten faces, ionisation energies were on average 0.4 eV off in HSE06 and 0.8 in r²SCAN, and up to 1.1 and 1.7 too low (MgO), and seven faces' affinities 0.3 and 0.4 eV off on average, and up to 0.9 and 1.2; the surface energy is untested."}, "notes": ["The cut isn't flat, but goes round some atoms.", "The cut breaks 8.3 Sb–O (2.02 to 2.59 Å) and 2.8 Mo–O (2.25 Å) bonds per nm², for the two new faces together.", "The slab is bare and stoichiometric. A learned potential (PET-OMat) chose its cut and starting positions, from which r²SCAN relaxed it, with its middle held. A reconstruction may have been missed.", "The values leave out spin–orbit coupling.", "The remaining notes are on the crystal's structure and ground state.", "The gap in r²SCAN is typically 20 to 30% too narrow, by our tests."], "values": {"surface_energy_J_per_m2": 0.37, "ionisation_energy_eV": 5.88, "electron_affinity_eV": 4.13, "ionisation_energy_hse06_eV": 6.27, "electron_affinity_hse06_eV": 3.87, "gap_at_face_eV": 1.75, "tensile_surface_stress_averaged_over_directions_N_per_m": -0.2, "outer_atoms_move_out_from_slab_middle_A": {"Sb": -0.45}}, "structure": {"cell": {"a": 7.534, "b": 7.561, "c": 10.18, "alpha": 70.37, "beta": 70.96, "gamma": 83.29}, "sites": [["Mo", "2i", 0.2229, 0.2765, 0.0152], ["Mo", "2i", 0.2725, 0.7799, -0.001], ["Sb", "2i", 0.0614, 0.1256, 0.6752], ["Sb", "2i", 0.1314, 0.5622, 0.6706], ["Sb", "2i", 0.3806, 0.9202, 0.3349], ["Sb", "2i", 0.4228, 0.3717, 0.3332], ["O", "2i", 0.0219, 0.7345, 0.9405], ["O", "2i", 0.0841, 0.728, 0.1856], ["O", "2i", 0.1278, 0.798, 0.4325], ["O", "2i", 0.1953, 0.3739, 0.5638], ["O", "2i", 0.2363, 0.0232, 0.9413], ["O", "2i", 0.2437, 0.0831, 0.183], ["O", "2i", 0.2568, 0.4689, 0.0643], ["O", "2i", 0.2724, 0.4, 0.8133], ["O", "2i", 0.3088, 0.1146, 0.4353], ["O", "2i", 0.3859, 0.6879, 0.5611], ["O", "2i", 0.3983, 0.7556, 0.8162], ["O", "2i", 0.469, 0.7628, 0.0596]], "relaxed_in": "r²SCAN", "starting_structure": "a measured one from the Crystallography Open Database", "slab": {"atoms": 108, "thickness_A": 21.4, "surface_cell": {"a": 7.56, "b": 10.18, "gamma": 70.4}}}, "ground_state": {"method": "r²SCAN", "program": "dft", "energy_above_hull_meV_per_atom": 0, "magnetic_order": "none"}, "notes_on_the_results": {"notes": ["Relaxing forms new Sb–O bonds of 2.00 Å in place of severed ones.", "Another cut of this face gives 0.45 J/m²."]}, "run_times": {"this_property": ["The learned potential PET-OMat, first guess at the structure, which DFT may not use (36 atoms): 12 s on 4 vCPUs (Intel Xeon).", "The learned potential PET-OMat, screening and relaxations of candidate slabs, 4 runs: from 2.8 min (at most 128 atoms, 1 face) to 16 min (at most 128 atoms, 12 faces) on 16 vCPUs (AMD EPYC), summing to 29 min.", "r²SCAN relaxation in a fixed cell, 8 runs (cell with vacuum): from 46 s (72 atoms, 9 k-points, 6 steps) to 86 s (108 atoms, 6 k-points, 10 steps) on 16 vCPUs, summing to 9.1 min.", "r²SCAN single point (108 atoms, 4 k-points, cell with vacuum): 4 s on one H100 GPU.", "r²SCAN single point (36 atoms, 20 k-points): 49 s on 4 vCPUs (Intel Xeon Platinum 8488C).", "r²SCAN single point, 13 runs: from 11 s (36 atoms, 3×3×3 k-mesh) to 63 s (144 atoms, 4 k-points, cell with vacuum) on 16 vCPUs, summing to 6.5 min.", "r²SCAN single point with band energies, 5 runs: from 6 s (36 atoms, 18 k-points, bands at 1 k-point) to 2.6 min (144 atoms, 4 k-points, bands at 14 k-points, cell with vacuum) on 16 vCPUs, summing to 7.5 min.", "r²SCAN single point with band energies (36 atoms, 12 k-points, bands at 1 k-point): 18 s on 4 vCPUs (AMD EPYC).", "HSE06 single point with band energies (36 atoms, 18 k-points, bands at 1 k-point): 26 s on 32 vCPUs (AMD EPYC).", "HSE06 single point, 4 runs (4 k-points, cell with vacuum): from 89 s (72 atoms) to 3.6 min (108 atoms) on 16 vCPUs (AMD EPYC), summing to 8.9 min.", "Together these used 17 vCPU-hours and 4 s of an H100.", "These runs were for 4 cuts of its faces together."]}}